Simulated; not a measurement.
{"formula": "La5PdZn4", "space_group": "P4/mmm", "property": "Bader charges", "method": {"name": "r²SCAN, with Bader's analysis of the density", "program": "our DFT code", "known_error": "In our tests on over 100 crystals, our DFT code's and VASP's mean charges of an element differed by 0.01 e in the median, and by about 0.3 e at most, in perchlorates, where our DFT code's match a calculation with all the electrons."}, "notes": ["Sites are numbered by element in the order of the structure's list, and are given only where an element's atoms differ by 0.05 e or more.", "A Bader charge is not an oxidation state: in a salt it's usually smaller, and in an alloy it also counts how the atoms share the space.", "Our own script averages the atoms' charges, and gives any maximum of the density on a bond between two like atoms of a non-metal or metalloid to those atoms.", "Electrons between the atoms, as in an electride, count as an atom's unless the density has a maximum there."], "structure": {"cell": {"a": 3.754, "c": 18.523}, "sites": [["La", "1a", 0, 0, 0], ["La", "2g", 0, 0, 0.2015], ["La", "2g", 0, 0, 0.4054], ["Pd", "1d", 0.5, 0.5, 0.5], ["Zn", "2h", 0.5, 0.5, 0.1013], ["Zn", "2h", 0.5, 0.5, 0.3011]], "relaxed_in": "r²SCAN", "starting_structure": "a calculated one from the Alexandria database"}, "values": {"mean_charges_e": {"La": 1.18, "Pd": -1.48, "Zn": -1.1}, "charges_of_unlike_sites_e": {"La1": 1.12, "La2": 1.12, "La3": 1.27}, "mean_basin_volumes_Å3": {"La": 25.0, "Pd": 28.2, "Zn": 26.9}}, "ground_state": {"method": "r²SCAN", "program": "our DFT code", "energy_above_hull_meV_per_atom": 15, "magnetic_order": "none"}, "run_times": {"this_property": ["Our DFT code, r²SCAN single point with Bader charges (10 atoms, 507 k-points): 33 s on 4 vCPUs (AMD EPYC)."]}}